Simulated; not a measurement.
{"formula": "IrSiS", "space_group": "P2_1/c", "property": "electronic permittivity and Born charges", "method": {"name": "HSE06 perturbation theory, with the ions held, on the structure from r²SCAN", "program": "dft", "known_error": "In our tests of HSE06 on 19 crystals without moments, the electronic permittivity was typically 2% from the measured one, and at worst 35% too low."}, "notes": ["Those differ slightly, which adds to the error of any difference between the runs, and can by itself fail a check.", "The indices and the reflectance, at normal incidence, hold well below the gap and above the vibrations, and the polarisability is by Clausius and Mossotti's relation. A single permittivity is a mean over directions, and the single index and the reflectance follow from the mean electronic permittivity. The principal indices are listed lowest first, and the birefringence is their spread.", "Tensors have x along a and y in the plane of a and b, and a Born tensor is that of the atom at its site's listed position, with a row for each direction of the field.", "The structure's stability wasn't tested in HSE06.", "The values leave out spin–orbit coupling.", "The remaining notes are on the crystal's structure and ground state.", "The gap in r²SCAN is typically 20 to 30% too narrow, by our tests."], "caution": "Some of these results are doubtful; see the notes after them.", "structure": {"cell": {"a": 5.861, "b": 5.896, "c": 5.954, "beta": 111.6}, "sites": [["Ir", "4e", 0.2283, 0.005, 0.2079], ["Si", "4e", 0.1606, 0.1304, 0.8164], ["S", "4e", 0.3392, 0.6126, 0.1355]], "relaxed_in": "r²SCAN", "starting_structure": "a guess, made by putting other elements into another crystal's structure, and relaxing or resizing it with learned potentials"}, "values": {"electronic_permittivity": 11.9, "refractive_index": 3.45, "principal_refractive_indices": [3.378, 3.437, 3.545], "birefringence": 0.167, "reflectance_below_the_gap": 0.304, "electronic_polarisability_Å3_per_formula_unit": 8.96, "electronic_permittivity_tensor": [[11.4, 0, 0], [0, 12.6, 0], [0, 0, 11.8]], "born_charges_e": [{"site": "Ir", "mean": -2.91, "tensor": [[-3.08, -0.37, -0.13], [-0.58, -2.56, 0.39], [0.14, 0.06, -3.09]]}, {"site": "Si", "mean": 3.33, "tensor": [[3.51, -0.29, -0.29], [-0.04, 3.13, 0.1], [-0.16, -0.06, 3.34]]}, {"site": "S", "mean": -0.42, "tensor": [[-0.43, 0.14, 0.42], [0.26, -0.57, -0.01], [0.02, -0.17, -0.25]]}]}, "ground_state": {"method": "r²SCAN", "program": "dft", "energy_above_hull_meV_per_atom": 0, "magnetic_order": "none"}, "notes_on_the_results": {"notes": ["The field's first k-mesh was too coarse, so HSE06's response is from a finer one.", "Where the gap without exact exchange is narrow or closed, as it is here, HSE06's electronic permittivity can be far off."]}, "run_times": {"this_property": ["HSE06 single point (12 atoms, 40 k-points): 13 s on 16 vCPUs (AMD EPYC).", "HSE06 DFPT permittivity and Born charges with their ground state (12 atoms, 40 k-points): 10 min on 16 vCPUs (AMD EPYC).", "r²SCAN DFPT permittivity and Born charges with their ground state (12 atoms, 40 k-points): 45 s on 16 vCPUs (AMD EPYC).", "r²SCAN DFPT permittivity and Born charges with their ground state (12 atoms, 128 k-points, further k-points of its own for the field's response): 67 s on 16 vCPUs (AMD EPYC).", "HSE06 DFPT permittivity and Born charges with their ground state (12 atoms, 180 k-points, further k-points of its own for the field's response): 3.2 min on 32 vCPUs (AMD EPYC).", "Together these used 5.0 vCPU-hours."]}}